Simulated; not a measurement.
{"title": "The residual resistivity of RuAl (CsCl type) with Nb on sites of Al, 6.1 for each 100 of all its sites, which is 12% of its Al sites", "composition, at.%": {"Ru": 50.0, "Al": 43.9, "Nb": 6.1}, "the perfect crystal": "RuAl (CsCl type), Pm-3m (221)", "series": ["The residual resistivity of RuAl (CsCl type) with Nb on sites of Al", "The residual resistivity of RuAl (CsCl type) with defects, about 6 for each 100 of all the crystal's sites", "The residual resistivity of aluminides with Nb on sites of Al, about 6 for each 100 of all the crystal's sites"], "method": "The Kubo–Greenwood formula, summed by our own script on the levels and velocities of plane-wave PAW DFT in VASP 6.6.1, in r²SCAN, PBEsol and LDA, all on structures that PBEsol relaxed at 400 eV on 2×2×2 k-points. Each method has one self-consistent run on each cell, on 8 other inequivalent k-points, at 400 eV, with a Gaussian smearing of 0.1 eV and the PBE PAW datasets Al, Nb_pv and Ru. The runs have no spin, and no moments were tried. A periodic cell conducts perfectly by itself, so each one's conductivity, as a mean over directions, was summed with an added scattering rate η of 0.1 to 0.5 eV (a Lorentzian's half width), and fitted to 1/(ρ + aη) + cη. The result is the cells' mean ρ, and the extrapolation is our own. The atoms are at rest, so it leaves out phonons, as well as grain boundaries, surfaces, spin–orbit coupling and localisation beyond the cell.", "structures found by": "Three supercells of different shapes each had 106 Ru and 106 Al sites. In each, 13 random Al atoms were replaced by Nb. Each cell was shaken and relaxed on the learned potential PET-MAD, and PBEsol then relaxed its atoms and its cell. The disorder is frozen in, and wasn't annealed. We didn't calculate whether the crystal would hold so much, or would hold it in this form, so a real film may instead have other defects, clusters or a second phase.", "our tests": "We compared about 680 of our results with about 3 defects for each 100 sites, in PBEsol, with the dilute limit by another method and program, which they needn't match exactly. In hosts with ample carriers, about 530 defects with no spin gave a median of 0.99 times that limit, with four fifths between 0.78 and 1.22 times, and all between 0.3 and 2.5. Another 70 weak scatterers, whose limit is under 5 µΩ·cm, gave 0.8 to 2.3 times, and 34 that were run with spin 0.2 to 1.9. In semimetals and other hosts with few carriers, 46 gave 0.1 to 3.3 times. That leaves out the cases that we call unresolved and ten whose guests lay in another place, and no larger amount was compared. The functionals share these errors, so their spread is no bound on them.", "lab check": "This method narrowly passed its lab check on crystals. r²SCAN (or PBEsol, for three with moments) was off by a factor of 1.32 on average, where our limit for passing is 1.35, against the measured residual resistivities of 21 crystals with 2 to 26% of vacancies or solutes. It gave 0.6 to 1.3 times the measured value, but 3.5 times for one nitride whose perfect crystal is unstable. It put in the right order all ten pairs that differ only in amount, and whose measured values differ by over 20%. None had interstitials or exchanged atoms, and none was of NiAl, TiN, Ru, Mo, Rh or Ir.", "results": {"r²SCAN": {"the residual resistivity, in µΩ·cm": 28.1, "the same from each cell alone, µΩ·cm": [26.7, 28.4, 29.1], "the same from η of 0.2 to 0.6 eV, µΩ·cm": 29.4, "the same for the perfect crystal, which should give zero, µΩ·cm": 0.2, "states at the Fermi level, per eV and atom": 0.7, "the perfect crystal's states there": 0.78}, "PBEsol": {"the residual resistivity, in µΩ·cm": 28.0, "the same from each cell alone, µΩ·cm": [26.3, 29.4, 28.2], "the same from η of 0.2 to 0.6 eV, µΩ·cm": 29.4, "the same for the perfect crystal, which should give zero, µΩ·cm": 0.2, "states at the Fermi level, per eV and atom": 0.74, "the perfect crystal's states there": 0.81}, "LDA": {"the residual resistivity, in µΩ·cm": 28.1, "the same from each cell alone, µΩ·cm": [26.4, 29.5, 28.4], "the same from η of 0.2 to 0.6 eV, µΩ·cm": 29.6, "the same for the perfect crystal, which should give zero, µΩ·cm": 0.2, "states at the Fermi level, per eV and atom": 0.74, "the perfect crystal's states there": 0.81}}, "the methods' range, as % of their mean": 0, "the resistivity over the number of defects for each 100 of all the sites, µΩ·cm": {"r²SCAN": 4.6, "PBEsol": 4.6, "LDA": 4.6}, "the relaxed cells, in PBEsol": {"density, g/cm³": 8.36, "the perfect crystal's density, g/cm³": 8.06, "swelling over the perfect crystal with as many sites, % by volume (unsure by 0.5 points or more)": 2.5, "the largest principal strain of any cell against the perfect crystal, at equal volumes, % (unsure by up to 2 points)": 0.2, "rms move of the atoms from their sites, Å": 0.04, "shortest and typical distance from an atom of the first element to the nearest of the second, Å": {"Nb–Nb": [3.07, 3.87], "Nb–Al": [2.92, 2.97], "Nb–Ru": [2.57, 2.6], "Al–Al": [2.91, 2.96], "Al–Ru": [2.54, 2.57], "Ru–Ru": [2.9, 2.95]}}, "the first cell": {"vectors, Å": [[-0.001, -12.009, 5.999], [3.001, -6.006, -12.001], [15.004, 3.003, 3.0]], "atoms, Å": [["Al", 4.46, -10.49, -7.49], ["Al", 4.49, -16.53, -4.48], ["Al", 4.5, -13.49, -4.49], ["Al", 4.5, -13.5, -1.52], ["Al", 4.48, -10.48, -4.48], ["Al", 4.46, -10.49, -1.53], ["Al", 4.49, -10.53, 1.47], ["Al", 4.51, -10.51, 4.52], ["Al", 4.46, -7.54, -7.48], ["Al", 4.48, -7.52, -4.5], ["Al", 4.48, -7.52, -1.52], ["Al", 4.51, -7.49, 4.52], ["Al", 4.46, -4.52, -7.49], ["Al", 4.47, -4.52, -4.5], ["Al", 4.49, -4.53, -1.52], ["Al", 7.52, -10.49, -7.48], ["Al", 4.48, -13.52, 1.5], ["Al", 4.51, -1.49, -1.48], ["Al", 4.51, -1.47, 1.51], ["Al", 7.52, -16.54, -4.46], ["Al", 7.5, -13.51, -1.51], ["Al", 7.49, -10.48, -4.47], ["Al", 7.53, -10.5, -1.52], ["Al", 7.49, -10.5, 1.47], ["Al", 7.53, -10.53, 4.51], ["Al", 7.51, -7.52, -7.49], ["Al", 7.48, -7.52, -4.52], ["Al", 7.52, -7.52, -1.52], ["Al", 7.49, -7.47, 1.49], ["Al", 10.49, -13.5, -4.48], ["Al", 7.52, -4.51, -7.5], ["Al", 7.53, -4.52, -1.51], ["Al", 7.51, -4.5, 1.51], ["Al", 10.55, -10.48, -7.5], ["Al", 7.51, -1.48, -1.51], ["Al", 7.5, -1.5, 1.52], ["Al", 10.56, -7.51, -7.51], ["Al", 10.49, -4.52, -10.46], ["Al", 10.54, -13.5, -1.51], ["Al", 10.52, -10.48, -4.5], ["Al", 10.54, -10.51, 1.48], ["Al", 10.52, -7.51, -4.52], ["Al", 10.52, -7.51, -1.47], ["Al", 10.52, -7.48, 1.49], ["Al", 10.52, -7.48, 4.5], ["Al", 13.53, -13.51, -4.51], ["Al", 10.56, -4.53, -7.5], ["Al", 10.52, -4.53, -4.51], ["Al", 10.52, -4.53, -1.48], ["Al", 10.52, -4.5, 1.48], ["Al", 10.52, -4.49, 4.49], ["Al", 10.52, -1.52, -4.51], ["Al", 10.5, -1.52, 1.51], ["Al", 13.51, -7.51, -7.51], ["Al", 10.51, 1.47, 1.52], ["Al", 13.5, -13.53, -1.5], ["Al", 13.52, -10.47, -4.51], ["Al", 13.51, -10.5, -1.5], ["Al", 13.5, -10.5, 1.49], ["Al", 13.51, -10.51, 4.49], ["Al", 13.53, -7.48, -4.52], ["Al", 13.52, -7.49, -1.5], ["Al", 13.53, -7.46, 1.49], ["Al", 13.49, -7.5, 4.48], ["Al", 13.48, -7.47, 7.51], ["Al", 13.49, -4.52, -7.5], ["Al", 13.51, -4.55, -4.5], ["Al", 13.51, -4.52, -1.51], ["Al", 13.51, -4.5, 1.5], ["Al", 13.48, -4.49, 4.49], ["Al", 16.47, -10.48, -4.49], ["Al", 13.53, -1.54, -4.49], ["Al", 13.53, -1.51, -1.51], ["Al", 13.51, -1.53, 1.51], ["Al", 13.47, -1.5, 4.47], ["Al", 13.5, 1.48, 1.53], ["Al", 16.49, -4.52, -7.51], ["Al", 16.49, -10.51, -1.48], ["Al", 16.5, -10.51, 1.5], ["Al", 1.5, -13.53, 1.5], ["Al", 16.47, -7.51, -4.49], ["Al", 16.48, -7.48, -1.48], ["Al", 1.47, -10.53, -1.53], ["Al", 1.47, -10.53, 4.49], ["Al", 16.49, -4.52, -4.48], ["Al", 16.5, -4.5, -1.5], ["Al", 1.47, -7.5, -1.53], ["Al", 1.48, -7.51, 1.5], ["Al", 16.48, -1.48, -4.47], ["Al", 1.5, -4.5, -4.5], ["Al", 1.47, -4.51, -1.54], ["Al", 1.48, -4.49, 1.48], ["Al", 1.49, -1.51, -1.54], ["Nb", 4.51, -7.55, 1.47], ["Nb", 4.52, -4.42, 1.46], ["Nb", 7.48, -13.53, -4.49], ["Nb", 7.54, -7.49, 4.52], ["Nb", 7.49, -4.59, -4.53], ["Nb", 7.46, -13.48, 1.49], ["Nb", 10.55, -10.47, -1.51], ["Nb", 10.55, -10.44, 4.52], ["Nb", 10.54, -1.55, -1.48], ["Nb", 16.46, -13.51, -1.47], ["Nb", 1.47, -10.55, 1.49], ["Nb", 4.47, -13.48, -7.49], ["Nb", 4.49, -7.5, -10.5], ["Ru", 17.97, -8.98, -6.02], ["Ru", 14.99, -9.0, 8.96], ["Ru", 3.0, -15.01, -5.99], ["Ru", 3.01, -15.0, -2.98], ["Ru", 2.97, -11.98, -5.97], ["Ru", 2.99, -12.01, -3.01], ["Ru", 3.01, -12.03, -0.03], ["Ru", 3.02, -12.03, 3.02], ["Ru", 2.96, -9.03, -8.99], ["Ru", 2.98, -9.01, -5.99], ["Ru", 2.98, -9.0, -3.0], ["Ru", 2.97, -9.01, -0.05], ["Ru", 3.01, -9.03, 3.03], ["Ru", 2.98, -6.01, -8.95], ["Ru", 2.99, -6.01, -6.0], ["Ru", 3.0, -6.01, -3.0], ["Ru", 2.97, -6.0, -0.03], ["Ru", 2.99, -5.97, 3.0], ["Ru", 3.0, -3.0, -6.0], ["Ru", 3.01, -3.0, -3.0], ["Ru", 2.99, -3.0, -0.06], ["Ru", 3.0, 0.02, -0.01], ["Ru", 5.99, -15.06, -5.99], ["Ru", 5.97, -15.05, -2.97], ["Ru", 6.0, -11.95, -6.0], ["Ru", 5.98, -11.98, -2.98], ["Ru", 5.97, -11.98, -0.04], ["Ru", 5.98, -11.98, 3.01], ["Ru", 5.99, -9.01, -8.95], ["Ru", 5.99, -9.01, -6.01], ["Ru", 6.0, -9.0, -3.0], ["Ru", 6.02, -9.03, -0.04], ["Ru", 6.01, -9.05, 3.0], ["Ru", 6.01, -9.05, 6.01], ["Ru", 6.01, -6.0, -8.96], ["Ru", 5.96, -6.04, -6.03], ["Ru", 5.97, -6.04, -2.98], ["Ru", 6.02, -6.0, -0.04], ["Ru", 6.0, -5.97, 3.01], ["Ru", 5.97, -3.01, -6.03], ["Ru", 5.98, -3.01, -2.98], ["Ru", 6.04, -2.98, -0.04], ["Ru", 6.03, -2.98, 3.03], ["Ru", 6.01, 0.0, 0.01], ["Ru", 9.03, -15.03, -2.97], ["Ru", 9.01, -11.96, -5.99], ["Ru", 9.01, -12.0, -3.0], ["Ru", 9.02, -12.01, -0.01], ["Ru", 9.02, -11.98, 2.99], ["Ru", 9.01, -9.0, -6.0], ["Ru", 9.0, -8.98, -3.03], ["Ru", 8.99, -8.98, 0.02], ["Ru", 9.0, -9.0, 2.95], ["Ru", 9.0, -9.0, 6.06], ["Ru", 9.01, -6.01, -8.98], ["Ru", 9.04, -6.04, -6.03], ["Ru", 9.04, -6.04, -2.98], ["Ru", 9.0, -6.0, 0.0], ["Ru", 9.03, -5.98, 2.98], ["Ru", 9.03, -3.01, -6.02], ["Ru", 9.01, -3.04, -3.01], ["Ru", 8.98, -3.02, 0.02], ["Ru", 9.01, -3.01, 2.99], ["Ru", 9.0, 0.0, 0.03], ["Ru", 12.01, -15.01, -3.01], ["Ru", 12.03, -11.98, -5.97], ["Ru", 12.04, -12.02, -3.03], ["Ru", 12.04, -12.04, 0.02], ["Ru", 12.04, -12.02, 2.97], ["Ru", 12.02, -9.0, -5.99], ["Ru", 12.04, -8.97, -3.02], ["Ru", 12.04, -8.98, 0.02], ["Ru", 12.04, -8.98, 2.96], ["Ru", 12.04, -8.99, 6.03], ["Ru", 12.02, -6.01, -9.01], ["Ru", 12.01, -6.01, -6.0], ["Ru", 12.0, -6.02, -3.0], ["Ru", 12.02, -6.0, -0.01], ["Ru", 12.01, -6.0, 3.0], ["Ru", 12.0, -5.99, 6.0], ["Ru", 12.01, -3.01, -5.99], ["Ru", 12.03, -3.04, -3.02], ["Ru", 12.04, -3.03, 0.02], ["Ru", 12.0, -3.01, 2.99], ["Ru", 12.04, -0.01, 0.03], ["Ru", 12.0, -0.01, 2.99], ["Ru", 14.98, -15.03, -3.02], ["Ru", 14.97, -11.98, -3.01], ["Ru", 14.97, -11.99, 0.02], ["Ru", 15.0, -12.0, 3.0], ["Ru", 15.01, -9.0, -6.01], ["Ru", 15.0, -9.0, -2.99], ["Ru", 15.0, -9.01, -0.01], ["Ru", 14.97, -9.03, 2.97], ["Ru", 14.96, -9.03, 6.02], ["Ru", 15.01, -6.0, -6.01], ["Ru", 15.0, -6.01, -2.99], ["Ru", 15.0, -6.0, 0.0], ["Ru", 14.99, -5.98, 2.98], ["Ru", 14.95, -6.0, 6.0], ["Ru", 14.99, -3.04, -5.98], ["Ru", 15.0, -3.02, -3.0], ["Ru", 15.0, -3.01, -0.01], ["Ru", 15.01, -3.01, 3.0], ["Ru", 14.99, 0.0, 0.0], ["Ru", 14.99, -0.02, 2.98]]}, "run_times": ["relaxations with the learned potential PET-MAD, and not DFT, 4 runs (212 atoms): 14 to 30 s each on 4 vCPUs (AMD EPYC, Intel Xeon).", "PBEsol relaxation, in VASP, 4 runs (212 atoms): 563 to 2,514 s each on 32 vCPUs (AMD EPYC, Intel Xeon).", "r²SCAN single point with optical matrix elements, in VASP, 6 runs (212 atoms): 1,900 to 4,658 s each on 32 vCPUs (AMD EPYC, Intel Xeon).", "PBEsol single point with optical matrix elements, in VASP, 6 runs (212 atoms): 965 to 3,042 s each on 32 vCPUs (AMD EPYC, Intel Xeon).", "LDA single point with optical matrix elements, in VASP, 6 runs (212 atoms): 1,642 to 2,374 s each on 32 vCPUs (AMD EPYC)."]}